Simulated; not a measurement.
{"material": "Ni₂Al₃ with Zn on 2 of 8 Ni sites and Sb on 5 of 12 Al sites", "family": "alloyed compounds of solder joints and wire bonds", "design": {"compound": "Ni2Al3", "pad_additive": "Zn", "pad_percent": 30, "solder_additive": "Sb", "solder_percent": 40}, "formula": "Ni6Zn2Al7Sb5", "started_from": "a structure of the plain compound from a list of calculated crystals, which a learned potential may have relaxed", "space_group_of_that_start": "P-3m1", "method": "r²SCAN, at 0 K, with the cell and atoms relaxed and without spin–orbit coupling", "check_against_measurements": {"summary": "For plain compounds the change of volume passed its check against diffraction, where differences between two missed by 1.6 percentage points (root mean square, 106 crystals), or 2.1 for those of Fe and Co (19). So did an additive's effect on it in alloys without Fe or Co, missing by 0.8 in 10 series. The heat was compared with calorimetry on 52 crystals, and on 11 additions, whose effects it missed by 3.7 kJ for each mole of atoms, against a bar of 2.5, and the energy above rivals is unchecked.", "properties": {"change of volume": {"bar": "missed, with an error in an additive's effect of 1.01 percentage points in alloys with Fe or Co, the only ones that missed, against a bar of 1 and 1.7 for predicting no change", "least_change_taken_as_resolved": "2.2 percentage points"}, "heat of reaction": {"bar": "missed, with an error in a change of 11 kJ for each mole of atoms, against a bar of 8 and 27 for predicting no change", "least_change_taken_as_resolved": "11.1 kJ/mol of atoms"}}}, "warnings": "The compound is in the lowest of the ordered structures that were tried, which isn't always the one that is known, and it may form only when hot or under pressure. Most measured compounds of Cu, Ni, Fe and Co give out more heat than is calculated, so a positive heat needn't mean that one doesn't form. The rivals are the elements and a list of binary compounds, calculated in the same way, with no solid solutions or ternary compounds. Phonons aren't tested.", "volume_change_on_forming_from_the_solid_elements_percent": -5.46, "heat_of_formation_kJ_per_mole_of_atoms": -25.86, "energy_above_its_rivals_kJ_per_mole_of_atoms": 17.29, "rivals_lowest_mixture_by_shares_of_the_atoms": {"Sb": 0.1, "NiAl": 0.6, "SbAl": 0.1, "ZnSb": 0.2}, "largest_move_of_an_atom_on_relaxing_angstrom": 0.78, "largest_strain_of_the_cells_shape_percent": 20.0, "passes_the_test_of_stability": false, "test_of_stability": "On relaxing, no atom moves by over 0.6 Å and the cell's shape strains by at most 12%. The crystal also lies at most 5 kJ for each mole of atoms above its rivals, or, if the compound without additives already lies above its own rivals, at most 5 kJ more than that.", "volume_cubic_angstrom_per_atom": 17.082, "density_g_per_cm3": 6.224, "structure_before_relaxing": {"cell_angstrom": [[6.8134, 0.0, 0.0], [-1.3198, 6.6844, 0.0], [-2.7468, -3.3422, 7.4931]], "symbols": ["Al", "Al", "Al", "Ni", "Zn", "Al", "Al", "Sb", "Ni", "Zn", "Al", "Sb", "Sb", "Ni", "Ni", "Al", "Sb", "Sb", "Ni", "Ni"], "fractional_positions": [[0.0, 0.0, 0.0], [0.49035, 0.84299, 0.33333], [0.50965, 0.15701, 0.16667], [0.23981, 0.09353, 0.33333], [0.76019, 0.90647, 0.16667], [0.0, 0.0, 0.5], [0.49035, 0.84299, 0.83333], [0.50965, 0.15701, 0.66667], [0.23981, 0.09353, 0.83333], [0.76019, 0.90647, 0.66667], [0.5, 0.5, 0.0], [0.99035, 0.34299, 0.33333], [0.00965, 0.65701, 0.16667], [0.73981, 0.59353, 0.33333], [0.26019, 0.40647, 0.16667], [0.5, 0.5, 0.5], [0.99035, 0.34299, 0.83333], [0.00965, 0.65701, 0.66667], [0.73981, 0.59353, 0.83333], [0.26019, 0.40647, 0.66667]]}, "structure_after_relaxing": {"cell_angstrom": [[7.9312, -0.6491, 0.318], [-1.9543, 6.3365, -0.2129], [-2.5598, -3.0954, 6.9431]], "symbols": ["Al", "Al", "Al", "Ni", "Zn", "Al", "Al", "Sb", "Ni", "Zn", "Al", "Sb", "Sb", "Ni", "Ni", "Al", "Sb", "Sb", "Ni", "Ni"], "fractional_positions": [[0.03855, -0.01733, 0.00463], [0.43839, 0.80487, 0.29357], [0.4741, 0.14183, 0.15456], [0.26688, 0.05127, 0.33081], [0.7312, 0.96721, 0.17564], [0.02474, -0.00268, 0.5052], [0.4403, 0.80573, 0.8297], [0.50515, 0.15094, 0.66309], [0.26693, 0.04989, 0.82753], [0.75347, 0.9598, 0.67982], [0.50906, 0.48382, 0.00222], [1.09201, 0.3679, 0.36266], [-0.08044, 0.63668, 0.14514], [0.69267, 0.67823, 0.34419], [0.30897, 0.37188, 0.17057], [0.50538, 0.49057, 0.49526], [1.10108, 0.37892, 0.87152], [-0.07566, 0.63034, 0.63133], [0.69614, 0.67407, 0.84135], [0.31108, 0.37609, 0.6712]]}, "additives_sites": "One ordered arrangement, the lowest that the learned potential PET-MAD found on relaxing candidates. It also gave the starting volume.", "run_times": ["search of arrangements with the learned potential PET-MAD (20 atoms): 102 s on 16 vCPUs (AMD EPYC).", "r²SCAN relaxation of the cell, 2 runs (20 atoms): 1,472 to 2,685 s each on 16 vCPUs (Intel Xeon).", "r²SCAN bands in the DFT code (20 atoms): 175 s on 16 vCPUs (Intel Xeon)."]}